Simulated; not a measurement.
{"formula": "Hf2O(PO4)2", "space_group": "C2/m", "property": "phonon spectrum", "method": {"name": "harmonic phonons by finite displacements in r²SCAN", "program": "The DFT code for the forces and phonopy 4.13 for the interpolation, with our own scripts for the force constants and sums", "known_error": "In our tests of r²SCAN on insulators without moments, the highest optical frequency at Γ, without any longitudinal shift, was typically 1.3% from the measured one (91 crystals) and the entropy at 298 K 1.2% (62), with nine in ten within about 6 and 4%, but one soft polar mode was 30% too low."}, "notes": ["The force constants are from frozen waves at 6 distinct wavevectors, on a superlattice that is at least 13 Å across.", "The LO–TO splitting is from Born charges and ε∞ found by perturbation theory with r²SCAN.", "The optical frequencies at Γ are without the shift of the longitudinal modes.", "The sums over the modes are given whether or not the crystal survives to each temperature, and leave out anharmonicity and thermal expansion.", "An instability between the calculated wavevectors could be missed, as could a weak one to a uniform strain.", "The Debye temperature is that of a Debye spectrum with the same mean frequency, and can lie far from the usual one, which rests on the sound waves.", "The dispersion's lines are in the reciprocal axes of the conventional cell, and run from Γ up to the wave that doubles the primitive cell. A point with * is interpolated, which is least sure for the lowest branches, and can make a real mode imaginary. At ζ = 0 the longitudinal modes have their shift for that direction.", "Wavevectors q are in the reciprocal axes of the conventional cell.", "The values leave out spin–orbit coupling.", "The remaining notes are on the crystal's structure and ground state.", "The gap in r²SCAN is typically 20 to 30% too narrow, by our tests."], "structure": {"cell": {"a": 13.692, "b": 6.59, "c": 10.075, "beta": 131.69}, "sites": [["Hf", "4i", 0.0571, 0, 0.4028], ["Hf", "4i", 0.3158, 0, 0.8649], ["P", "4i", 0.1698, 0, 0.0427], ["P", "4i", 0.4075, 0, 0.6639], ["O", "4i", 0.0327, 0, 0.8566], ["O", "4i", 0.1142, 0, 0.6565], ["O", "4i", 0.2667, 0, 0.5963], ["O", "4i", 0.2732, 0, 0.025], ["O", "4i", 0.4847, 0, 0.8668], ["O", "8j", 0.0696, 0.3108, 0.3965], ["O", "8j", 0.1849, 0.1899, 0.1422]], "relaxed_in": "r²SCAN", "starting_structure": "a calculated one from the Materials Project"}, "values": {"has_imaginary_modes": false, "highest_frequency_cm-1": 1265, "optical_frequencies_at_gamma_cm-1": [54, 60, 89, 101, 107, 108, 122, 126, 131, 138, 155, 159, 162, 168, 184, 201, 208, 215, 223, 225, 234, 236, 243, 252, 260, 268, 276, 279, 289, 291, 301, 323, 326, 332, 351, 353, 393, 401, 403, 414, 442, 459, 478, 516, 523, 540, 542, 553, 555, 565, 569, 599, 613, 623, 633, 644, 659, 660, 715, 946, 978, 1012, 1017, 1031, 1034, 1034, 1039, 1047, 1053, 1074, 1110, 1117, 1118, 1152, 1154], "highest_longitudinal_frequency_at_gamma_cm-1": 1264, "frequencies_at_zone_boundary_cm-1": {"q = (0, 0, 1/2)": [46, 61, 61, 65, 69, 87, 93, 102, 109, 117, 119, 128, 146, 151, 151, 162, 171, 181, 201, 212, 215, 226, 228, 228, 239, 248, 259, 259, 265, 291, 292, 292, 297, 304, 316, 320, 337, 340, 372, 372, 404, 413, 439, 463, 464, 480, 521, 528, 544, 544, 551, 562, 565, 570, 603, 611, 623, 630, 648, 660, 676, 724, 955, 1010, 1012, 1020, 1027, 1032, 1034, 1034, 1050, 1062, 1073, 1115, 1117, 1118, 1182, 1188], "q = (1, 0, 1/2)": [48, 49, 67, 73, 73, 84, 99, 101, 108, 111, 117, 133, 134, 136, 156, 172, 191, 191, 199, 199, 202, 203, 231, 232, 236, 252, 254, 268, 282, 283, 287, 297, 301, 305, 312, 326, 336, 343, 370, 376, 400, 412, 416, 443, 476, 477, 514, 523, 543, 544, 544, 557, 568, 570, 616, 618, 621, 634, 653, 672, 686, 716, 953, 981, 1013, 1028, 1032, 1036, 1037, 1045, 1056, 1058, 1078, 1106, 1115, 1121, 1177, 1194], "q = (1, 0, 0)": [52, 66, 74, 74, 90, 92, 95, 96, 104, 107, 116, 130, 139, 143, 155, 166, 183, 187, 193, 199, 210, 213, 222, 233, 243, 246, 260, 261, 272, 277, 291, 296, 304, 306, 309, 319, 332, 352, 353, 391, 395, 416, 430, 448, 475, 479, 517, 525, 540, 550, 551, 558, 561, 573, 613, 613, 621, 635, 655, 666, 666, 721, 957, 981, 1010, 1014, 1024, 1032, 1036, 1053, 1060, 1062, 1094, 1110, 1115, 1121, 1127, 1230], "q = (1/2, 1/2, 1/2)": [57, 60, 93, 106, 116, 127, 130, 138, 146, 146, 147, 148, 159, 161, 170, 174, 178, 183, 189, 193, 207, 208, 216, 222, 226, 240, 250, 258, 276, 281, 283, 296, 309, 325, 340, 343, 374, 374, 379, 385, 386, 397, 424, 447, 470, 475, 517, 522, 536, 544, 554, 555, 558, 569, 607, 611, 625, 626, 652, 655, 672, 712, 950, 978, 1015, 1017, 1020, 1032, 1032, 1034, 1052, 1056, 1084, 1093, 1128, 1170, 1193, 1256], "q = (1/2, 1/2, 0)": [72, 79, 89, 102, 112, 118, 128, 140, 143, 144, 146, 149, 162, 164, 171, 176, 185, 185, 188, 191, 193, 209, 216, 227, 228, 242, 255, 256, 274, 288, 290, 291, 304, 323, 341, 346, 373, 378, 378, 380, 393, 394, 424, 446, 473, 475, 515, 521, 538, 545, 548, 553, 567, 570, 606, 616, 619, 636, 652, 655, 668, 713, 951, 981, 1014, 1014, 1020, 1031, 1033, 1035, 1053, 1054, 1085, 1093, 1125, 1175, 1202, 1243]}, "dispersion_cm-1": {"(ζ, 0, 0)": {"ζ = 0": [0, 0, 0, 54, 60, 89, 101, 107, 108, 122, 126, 131, 138, 155, 162, 162, 184, 195, 201, 215, 217, 223, 225, 234, 239, 243, 254, 260, 268, 276, 288, 289, 301, 308, 323, 326, 332, 351, 353, 393, 401, 403, 428, 442, 468, 478, 516, 526, 542, 546, 553, 555, 565, 569, 607, 613, 627, 633, 659, 659, 699, 715, 974, 978, 1017, 1031, 1034, 1034, 1036, 1045, 1047, 1074, 1108, 1116, 1117, 1118, 1152, 1157], "ζ = 1/2*": [34, 50, 60, 71, 84, 89, 96, 100, 105, 117, 121, 125, 133, 149, 154, 169, 184, 192, 203, 204, 207, 221, 225, 227, 242, 250, 254, 263, 273, 288, 290, 296, 298, 302, 312, 323, 337, 341, 372, 374, 402, 412, 428, 446, 474, 477, 512, 526, 544, 544, 553, 558, 567, 569, 608, 616, 622, 635, 650, 667, 681, 725, 964, 986, 1013, 1025, 1029, 1032, 1035, 1049, 1051, 1070, 1100, 1108, 1115, 1120, 1134, 1201], "ζ = 1": [52, 66, 74, 74, 90, 92, 95, 96, 104, 107, 116, 130, 139, 143, 155, 166, 183, 187, 193, 199, 210, 213, 222, 233, 243, 246, 260, 261, 272, 277, 291, 296, 304, 306, 309, 319, 332, 352, 353, 391, 395, 416, 430, 448, 475, 479, 517, 525, 540, 550, 551, 558, 561, 573, 613, 613, 621, 635, 655, 666, 666, 721, 957, 981, 1010, 1014, 1024, 1032, 1036, 1053, 1060, 1062, 1094, 1110, 1115, 1121, 1127, 1230]}, "(0, ζ, 0)": {"ζ = 0": [0, 0, 0, 54, 60, 89, 101, 107, 108, 122, 126, 131, 138, 155, 159, 162, 168, 184, 201, 208, 216, 225, 227, 234, 236, 250, 252, 260, 268, 276, 279, 289, 291, 301, 323, 332, 351, 353, 393, 401, 403, 414, 442, 442, 459, 478, 516, 523, 540, 545, 553, 555, 565, 569, 599, 613, 623, 633, 644, 659, 660, 715, 946, 978, 1012, 1017, 1031, 1034, 1039, 1047, 1053, 1070, 1074, 1110, 1117, 1152, 1154, 1264], "ζ = 1/2*": [57, 68, 92, 100, 114, 125, 128, 139, 142, 148, 148, 150, 160, 160, 169, 174, 182, 184, 187, 198, 201, 211, 211, 225, 233, 238, 251, 256, 276, 279, 281, 301, 307, 324, 336, 346, 373, 374, 380, 385, 389, 398, 422, 445, 468, 478, 516, 523, 536, 544, 549, 559, 560, 569, 606, 616, 620, 635, 646, 661, 666, 712, 951, 977, 1012, 1018, 1019, 1028, 1036, 1038, 1052, 1058, 1086, 1094, 1129, 1169, 1194, 1258], "ζ = 1": [52, 66, 74, 74, 90, 92, 95, 96, 104, 107, 116, 130, 139, 143, 155, 166, 183, 187, 193, 199, 210, 213, 222, 233, 243, 246, 260, 261, 272, 277, 291, 296, 304, 306, 309, 319, 332, 352, 353, 391, 395, 416, 430, 448, 475, 479, 517, 525, 540, 550, 551, 558, 561, 573, 613, 613, 621, 635, 655, 666, 666, 721, 957, 981, 1010, 1014, 1024, 1032, 1036, 1053, 1060, 1062, 1094, 1110, 1115, 1121, 1127, 1230]}, "(0, 0, ζ)": {"ζ = 0": [0, 0, 0, 54, 60, 89, 101, 107, 108, 122, 126, 131, 138, 155, 161, 162, 180, 184, 201, 214, 215, 223, 225, 234, 237, 243, 256, 260, 268, 276, 289, 291, 301, 301, 323, 326, 332, 351, 353, 393, 401, 403, 442, 459, 470, 478, 516, 531, 542, 553, 555, 558, 565, 569, 599, 613, 626, 633, 645, 659, 682, 715, 976, 978, 1017, 1018, 1031, 1034, 1034, 1039, 1047, 1063, 1074, 1117, 1118, 1137, 1152, 1197], "ζ = 1/4*": [28, 33, 59, 61, 63, 87, 89, 103, 110, 110, 133, 138, 138, 154, 157, 160, 172, 183, 203, 206, 218, 225, 225, 234, 242, 244, 258, 260, 266, 281, 290, 292, 298, 304, 318, 324, 335, 343, 362, 383, 403, 409, 440, 461, 467, 480, 516, 532, 542, 548, 553, 559, 565, 570, 601, 611, 625, 632, 646, 659, 678, 720, 961, 996, 1015, 1021, 1028, 1034, 1035, 1036, 1048, 1062, 1073, 1117, 1118, 1122, 1169, 1194], "ζ = 1/2": [46, 61, 61, 65, 69, 87, 93, 102, 109, 117, 119, 128, 146, 151, 151, 162, 171, 181, 201, 212, 215, 226, 228, 228, 239, 248, 259, 259, 265, 291, 292, 292, 297, 304, 316, 320, 337, 340, 372, 372, 404, 413, 439, 463, 464, 480, 521, 528, 544, 544, 551, 562, 565, 570, 603, 611, 623, 630, 648, 660, 676, 724, 955, 1010, 1012, 1020, 1027, 1032, 1034, 1034, 1050, 1062, 1073, 1115, 1117, 1118, 1182, 1188]}}, "density_of_states": {"bin_width_cm-1": 100, "percent_of_modes": [6, 19, 16, 11, 6, 10, 9, 1, 0, 3, 12, 4, 1]}, "mean_frequency_cm-1": 482, "mean_frequency_by_element_cm-1": {"Hf": 165, "P": 659, "O": 514}, "debye_temperature_of_the_mean_frequency_K": 925, "widest_gap_cm-1": 220, "branch_groups": [{"branches": 46, "range_cm-1": [0, 481], "kinetic_energy_percent": {"O": 67, "Hf": 25}}, {"branches": 8, "range_cm-1": [512, 575], "kinetic_energy_percent": {"O": 72, "P": 27}}, {"branches": 4, "range_cm-1": [599, 637], "kinetic_energy_percent": {"O": 70, "P": 28}}, {"branches": 4, "range_cm-1": [644, 726], "kinetic_energy_percent": {"O": 79, "P": 20}}, {"branches": 16, "range_cm-1": [946, 1265], "kinetic_energy_percent": {"O": 72, "P": 28}}], "zero_point_energy_meV_per_atom": 89.7, "vibrational_free_energy_meV_per_atom": {"50 K": 90, "100 K": 88, "200 K": 80, "298 K": 66, "600 K": -10, "1000 K": -161}, "vibrational_entropy_J_per_K_mol_atoms": {"50 K": 1.1, "100 K": 4.3, "200 K": 11.1, "298 K": 16.9, "600 K": 30.4, "1000 K": 42.0}, "isochoric_heat_capacity_J_per_K_mol_atoms": {"50 K": 2.6, "100 K": 6.9, "200 K": 12.8, "298 K": 16.4, "600 K": 21.6, "1000 K": 23.6}, "isochoric_specific_heat_at_298_K_J_per_g_K": 0.38, "mean_on_site_force_constant_N_per_m": {"Hf": 411, "P": 1025, "O": 351}, "rms_displacement_along_one_axis_at_298_K_Å": {"Hf": 0.062, "P": 0.066, "O": 0.093}, "rms_displacement_along_one_axis_at_0_K_Å": {"Hf": 0.028, "P": 0.038, "O": 0.058}, "rms_displacement_by_axis_at_298_K_Å": {"Hf": {"a": 0.062, "b": 0.061, "c": 0.067}, "P": {"a": 0.069, "b": 0.061, "c": 0.067}, "O": {"a": 0.093, "b": 0.095, "c": 0.088}}}, "ground_state": {"method": "r²SCAN", "program": "dft", "energy_above_hull_meV_per_atom": 0, "magnetic_order": "none"}, "notes_on_the_results": {"notes": ["The zone's boundary is listed only where a wave doubles the cell. The softest mode there has 65% of its kinetic energy on Hf, 24% on O and 10% on P, and moves the atoms mostly along b."]}, "run_times": {"this_property": ["r²SCAN single point, 49 runs (26 atoms, 32 k-points): 28 to 45 s each on 4 vCPUs (AMD EPYC), summing to 31 min.", "r²SCAN single point, 150 runs (52 atoms, 16 k-points): 17 to 38 s each on 16 vCPUs (AMD EPYC), summing to 57 min.", "r²SCAN DFPT permittivity and Born charges with their ground state (26 atoms, 36 k-points, further k-points of its own for the field's response): 23 s on 16 vCPUs (AMD EPYC).", "phonopy, phonon spectrum and thermal properties from given force constants (26 atoms): 17 s on 4 vCPUs (AMD EPYC).", "phonopy, phonon density of states from given force constants (26 atoms): 8 s on 4 vCPUs (AMD EPYC).", "phonopy, phonon dispersion from given force constants (26 atoms): 2 s on 4 vCPUs (AMD EPYC).", "Together these used 17 vCPU-hours."]}}